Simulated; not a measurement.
{"material": "amorphous SiO₂/largely crystalline HfO₂ with an oxide layer of 50% W and 50% Zr", "family": "dipole layers between amorphous silica and largely crystalline hafnia", "design": {"dopant": "W", "codopant": "Zr", "share": 50}, "added_cations_1e14_per_cm2": {"W": 3.63, "Zr": 3.63}, "method": "Learned potentials made this structure. NEP89 quenched the two films, and PET-MAD relaxed them, and then, with every mass set to 25 u, melted the middle of the stack at 5000 K, held it at 3200 K for 4.5 ps, cooled it to 1400 K in 9 ps and then to 100 K, and relaxed it. r²SCAN at 500 eV (PAW, Γ point, dipole correction) then relaxed it for up to 12 steps, towards 0.12 eV/Å. Atoms tagged 0 stayed where the potentials put them, and those tagged 2 moved as one body. The undoped stacks' and crystalline oxides' values were calculated beforehand in the DFT code, with the same PAW files. A threshold shift is the vacuum step of a blank, which is the same stack with a layer of HfO₂, less this stack's.", "check_against_measurements": "This method missed its check: for six elements, differences between mean shifts were 0.32 V off, where 0.25 was allowed and predicting no change gives 0.44. That supports a large change's direction, and not its size. The other quantities are unchecked. No measured shift was compared for W. No measured shift was compared for Zr.", "limits": "There is no silicon channel, gate metal or fixed charge, and the layer was put at the interface by hand. The potentials have no explicit long-range electrostatics. PET-MAD's energies favour large dipoles more than r²SCAN's do, so it probably exaggerates differences between layers. The slab's free faces can set its gap. The melt's height is fixed by an assumed volume for each oxide, which the added thickness mostly repeats.", "note": "This is one small glass. Its step scatters from glass to glass by 0.6 to 1.2 V, depending on the layer, so only the mean of many is a prediction. A state's shares are as the DFT code divides it among the atoms, and another division would give other shares.", "zero_of_the_shifts": "The blank only adds HfO₂ to HfO₂, which should shift nothing, yet its vacuum step lies 0.26 ± 0.05 V from that of the stack with no layer, for an unknown cause. So the zero of these shifts is unsure by about that much, and those from the blank were mostly more negative than the measured ones. This layer's mean shift is negative from the blank and positive from the stack with no layer, so the calculation doesn't show which way it moves a threshold.", "threshold_shift_of_all_cells_V": {"mean": -0.053, "standard_error": 0.065, "cells": 128, "mean_from_the_stack_with_no_layer": 0.211}, "r2SCAN": {"vacuum_step_hafnia_less_silica_eV": -1.12, "slab_gap_eV": 3.088, "highest_filled_state_shares": {"Si": 0.0, "O": 0.95, "Hf": 0.04, "W": 0.0, "Zr": 0.0}, "lowest_empty_state_shares": {"Si": 0.0, "O": 0.39, "Hf": 0.06, "W": 0.55, "Zr": 0.0}, "threshold_shift_V": -0.273, "largest_force_left_eV_per_angstrom": 0.114, "dopants": {"W": {"effective_coordination_number": 4.3, "oxygen_bond_angstrom": 1.813, "share_of_its_oxygens_on_Si": 0.06, "share_of_its_oxygens_on_Hf": 0.53}, "Zr": {"effective_coordination_number": 5.32, "oxygen_bond_angstrom": 2.089, "share_of_its_oxygens_on_Si": 0.35, "share_of_its_oxygens_on_Hf": 0.48}}, "Si_O_Si_bridges": 43, "oxygens_on_one_Si": 10, "O_O_bonds": 0}, "structure_from_the_learned_potentials": {"cell_angstrom": [10.5, 10.5, 30.0], "elements": "Si O O O O O O O O O Si Si O Si O O O O O Si O O Si Si Si O O Si O O O O O Si Si Si Si O O O Si O Si O O Si O Si O O O O O O O Si Si O O Si O Si Si O O Si O O O O O Si Hf Hf O Hf Hf O O O Hf O Hf O O O O O O O O O O O Hf Hf O O O O O O O O O O O Hf O O O Hf O Hf Hf O Hf O O Hf O Hf Hf O O Hf O O Hf O O Hf Hf O Hf O O O Hf O Hf O O Hf O O O W O O O O O Zr O O W O O O O O Zr O O O O Zr Zr W W O", "tags": "0100100000001111101000011001101000111101010101101010101100100110000111101112121222122222222111221122211212211212121112121222111221112121111212211111111111111111111111111111", "positions_angstrom": [[1.001, 0.464, 6.262], [0.852, 9.162, 9.826], [0.733, 9.462, 5.636], [10.414, 1.648, 5.921], [1.544, 7.532, 11.797], [9.079, 9.995, 8.6], [3.467, 5.588, 7.475], [7.79, 6.24, 5.274], [2.524, 7.428, 5.649], [0.857, 7.606, 7.587], [3.625, 1.691, 6.726], [9.263, 5.832, 5.857], [9.384, 2.087, 12.274], [4.832, 1.341, 14.925], [6.61, 1.841, 12.364], [7.764, 4.116, 12.153], [7.674, 6.604, 11.379], [1.061, 4.887, 7.824], [0.498, 0.108, 12.628], [0.24, 6.236, 8.217], [2.949, 3.075, 7.213], [9.174, 3.035, 7.954], [0.988, 7.881, 5.985], [8.512, 5.252, 11.253], [2.667, 3.56, 11.276], [4.939, 6.402, 5.326], [7.831, 2.153, 5.896], [0.266, 1.444, 11.697], [0.056, 6.646, 9.756], [4.55, 7.909, 7.406], [4.813, 1.275, 10.516], [6.599, 3.22, 7.954], [0.977, 0.293, 7.868], [2.572, 4.368, 8.087], [7.913, 2.559, 11.761], [0.08, 10.374, 9.11], [0.452, 7.894, 10.71], [7.148, 9.105, 10.471], [10.41, 6.859, 5.265], [5.562, 8.299, 12.211], [3.802, 6.824, 6.441], [7.8, 2.326, 10.152], [9.294, 2.764, 6.33], [8.308, 4.766, 9.692], [5.089, 1.95, 6.058], [5.56, 8.445, 10.619], [2.743, 3.957, 9.67], [7.906, 3.385, 8.931], [1.605, 2.341, 11.617], [3.947, 0.714, 7.959], [4.501, 1.023, 13.351], [9.305, 6.053, 7.481], [10.436, 1.058, 10.17], [6.349, 5.993, 7.436], [2.164, 4.795, 12.132], [5.012, 1.831, 12.03], [7.565, 9.588, 8.93], [6.233, 4.165, 5.499], [8.602, 9.547, 13.613], [6.339, 5.727, 5.83], [6.504, 0.295, 8.704], [4.935, 0.359, 9.199], [10.125, 9.316, 13.033], [2.498, 0.951, 5.814], [7.126, 8.416, 7.911], [6.422, 2.822, 6.367], [9.533, 4.225, 5.605], [9.954, 5.471, 11.922], [5.585, 7.107, 9.709], [4.138, 3.192, 11.884], [4.538, 9.408, 9.838], [5.906, 7.376, 8.141], [1.782, 10.238, 20.164], [8.719, 10.382, 20.126], [4.606, 3.321, 20.043], [8.769, 7.034, 24.307], [5.217, 5.28, 20.401], [1.765, 8.289, 22.722], [7.553, 8.518, 16.633], [1.768, 0.314, 22.917], [3.518, 9.701, 23.206], [5.267, 8.289, 22.724], [5.999, 3.968, 16.728], [0.021, 5.885, 24.73], [3.517, 3.078, 24.677], [8.768, 5.562, 22.921], [0.018, 8.324, 24.679], [5.266, 3.038, 22.721], [7.014, 3.077, 24.677], [7.017, 8.327, 24.682], [3.519, 0.638, 24.731], [0.015, 6.795, 21.067], [10.453, 9.917, 21.125], [8.061, 0.335, 18.166], [3.518, 4.449, 23.206], [0.018, 9.699, 23.209], [3.231, 4.891, 21.179], [1.584, 8.213, 19.506], [0.018, 3.076, 24.675], [7.017, 0.637, 24.735], [1.768, 3.039, 22.721], [7.172, 9.466, 21.092], [7.921, 1.749, 20.384], [3.518, 5.887, 24.733], [1.993, 1.64, 20.396], [8.767, 8.289, 22.724], [5.27, 0.313, 22.917], [6.371, 9.956, 17.405], [8.015, 3.858, 15.621], [5.267, 5.563, 22.918], [8.751, 5.701, 19.257], [7.017, 9.7, 23.211], [9.167, 6.484, 16.795], [1.769, 7.034, 24.304], [5.966, 2.066, 19.567], [6.623, 6.931, 20.488], [5.302, 8.725, 20.412], [8.767, 0.313, 22.922], [7.039, 3.212, 18.34], [5.268, 1.784, 24.304], [4.076, 7.082, 20.419], [8.768, 1.785, 24.306], [5.267, 7.034, 24.307], [7.016, 5.888, 24.731], [4.058, 4.698, 16.431], [9.368, 8.781, 15.769], [3.523, 9.639, 21.051], [0.018, 0.637, 24.731], [1.769, 1.786, 24.304], [10.455, 3.844, 20.833], [8.865, 8.298, 19.328], [2.087, 6.769, 20.911], [7.016, 4.45, 23.206], [7.045, 4.356, 21.011], [0.019, 4.45, 23.205], [4.744, 2.146, 17.708], [5.64, 2.703, 15.202], [5.517, 0.113, 15.748], [8.62, 7.16, 20.941], [1.77, 5.564, 22.914], [8.667, 3.686, 19.922], [3.514, 8.328, 24.676], [8.767, 3.038, 22.722], [1.904, 3.576, 20.271], [3.307, 1.56, 15.593], [9.672, 8.462, 11.661], [9.279, 0.311, 15.919], [2.973, 1.755, 17.403], [1.018, 1.495, 16.733], [5.553, 0.114, 19.263], [5.706, 5.427, 18.493], [5.81, 8.306, 18.454], [9.533, 2.8, 18.094], [0.226, 7.037, 18.5], [7.975, 6.81, 14.161], [2.562, 6.269, 14.446], [8.595, 5.513, 15.34], [2.266, 3.181, 18.232], [1.509, 5.552, 19.449], [0.131, 8.592, 17.172], [10.204, 5.266, 14.605], [6.759, 5.834, 16.309], [7.523, 8.07, 12.595], [3.881, 7.592, 16.572], [0.004, 0.299, 18.876], [2.792, 0.224, 18.269], [0.191, 8.304, 14.169], [7.171, 6.812, 18.075], [1.039, 6.047, 13.058], [3.015, 6.169, 16.173], [9.91, 1.183, 17.421], [1.435, 6.164, 17.02]]}, "structure_after_r2SCAN": {"cell_angstrom": [10.5, 10.5, 30.0], "elements": "Si O O O O O O O O O Si Si O Si O O O O O Si O O Si Si Si O O Si O O O O O Si Si Si Si O O O Si O Si O O Si O Si O O O O O O O Si Si O O Si O Si Si O O Si O O O O O Si Hf Hf O Hf Hf O O O Hf O Hf O O O O O O O O O O O Hf Hf O O O O O O O O O O O Hf O O O Hf O Hf Hf O Hf O O Hf O Hf Hf O O Hf O O Hf O O Hf Hf O Hf O O O Hf O Hf O O Hf O O O W O O O O O Zr O O W O O O O O Zr O O O O Zr Zr W W O", "tags": "0100100000001111101000011001101000111101010101101010101100100110000111101112121222122222222111221122211212211212121112121222111221112121111212211111111111111111111111111111", "positions_angstrom": [[1.001, 0.464, 6.262], [0.834, 9.166, 9.83], [0.733, 9.462, 5.636], [10.414, 1.648, 5.921], [1.515, 7.531, 11.8], [9.079, 9.995, 8.6], [3.467, 5.588, 7.475], [7.79, 6.24, 5.274], [2.524, 7.428, 5.649], [0.857, 7.606, 7.587], [3.625, 1.691, 6.726], [9.263, 5.832, 5.857], [9.4, 2.119, 12.246], [4.711, 1.567, 14.936], [6.606, 1.827, 12.345], [7.732, 4.109, 12.144], [7.658, 6.607, 11.412], [1.061, 4.887, 7.824], [0.513, 0.14, 12.571], [0.24, 6.236, 8.217], [2.949, 3.075, 7.213], [9.174, 3.035, 7.954], [0.988, 7.881, 5.985], [8.486, 5.25, 11.262], [2.683, 3.603, 11.268], [4.939, 6.402, 5.326], [7.831, 2.153, 5.896], [0.282, 1.485, 11.663], [0.038, 6.653, 9.753], [4.55, 7.909, 7.406], [4.79, 1.276, 10.523], [6.599, 3.22, 7.954], [0.977, 0.293, 7.868], [2.572, 4.368, 8.087], [7.91, 2.557, 11.752], [0.077, 10.382, 9.109], [0.429, 7.898, 10.711], [7.147, 9.1, 10.462], [10.41, 6.859, 5.265], [5.56, 8.309, 12.208], [3.802, 6.824, 6.441], [7.803, 2.319, 10.144], [9.294, 2.764, 6.33], [8.294, 4.768, 9.698], [5.089, 1.95, 6.058], [5.556, 8.44, 10.618], [2.748, 4.004, 9.669], [7.906, 3.385, 8.931], [1.625, 2.376, 11.584], [3.947, 0.714, 7.959], [4.44, 1.173, 13.368], [9.305, 6.053, 7.481], [10.446, 1.091, 10.139], [6.349, 5.993, 7.436], [2.17, 4.81, 12.163], [5.007, 1.881, 12.018], [7.565, 9.588, 8.93], [6.233, 4.165, 5.499], [8.578, 9.667, 13.54], [6.339, 5.727, 5.83], [6.504, 0.295, 8.704], [4.935, 0.363, 9.204], [10.111, 9.381, 13.008], [2.498, 0.951, 5.814], [7.126, 8.416, 7.911], [6.422, 2.822, 6.367], [9.533, 4.225, 5.605], [9.932, 5.464, 11.929], [5.586, 7.106, 9.707], [4.177, 3.265, 11.823], [4.544, 9.408, 9.831], [5.906, 7.376, 8.141], [1.619, 10.506, 20.17], [8.549, 10.602, 20.095], [4.451, 3.561, 20.033], [8.601, 7.294, 24.289], [5.059, 5.53, 20.372], [1.597, 8.549, 22.704], [7.463, 8.698, 16.63], [1.6, 0.574, 22.899], [3.35, 9.961, 23.188], [5.099, 8.549, 22.706], [5.908, 4.177, 16.722], [-0.147, 6.145, 24.712], [3.35, 3.338, 24.66], [8.6, 5.822, 22.903], [-0.15, 8.584, 24.661], [5.098, 3.298, 22.703], [6.846, 3.337, 24.659], [6.849, 8.587, 24.664], [3.351, 0.898, 24.713], [-0.126, 7.072, 21.049], [10.28, 10.188, 21.107], [7.891, 0.566, 18.144], [3.35, 4.71, 23.188], [-0.15, 9.959, 23.191], [3.065, 5.149, 21.162], [1.439, 8.49, 19.507], [-0.15, 3.336, 24.657], [6.849, 0.897, 24.718], [1.6, 3.299, 22.703], [7.003, 9.732, 21.075], [7.73, 1.965, 20.384], [3.35, 6.147, 24.715], [1.68, 1.923, 20.329], [8.599, 8.549, 22.706], [5.102, 0.573, 22.899], [6.24, 10.125, 17.393], [8.004, 3.993, 15.689], [5.099, 5.824, 22.9], [8.554, 5.907, 19.303], [6.849, 9.96, 23.193], [9.155, 6.619, 16.856], [1.601, 7.294, 24.286], [5.785, 2.281, 19.535], [6.455, 7.168, 20.532], [5.145, 8.965, 20.395], [8.599, 0.573, 22.904], [6.89, 3.438, 18.354], [5.1, 2.045, 24.287], [3.904, 7.335, 20.366], [8.6, 2.045, 24.288], [5.099, 7.295, 24.289], [6.848, 6.148, 24.713], [4.008, 4.987, 16.401], [9.25, 9.002, 15.727], [3.37, 9.924, 21.037], [-0.15, 0.897, 24.714], [1.601, 2.046, 24.286], [10.296, 4.135, 20.869], [8.698, 8.506, 19.321], [1.932, 7.02, 20.913], [6.848, 4.71, 23.188], [6.874, 4.605, 21.022], [-0.149, 4.71, 23.187], [4.591, 2.41, 17.7], [5.539, 2.924, 15.188], [5.383, 0.351, 15.779], [8.465, 7.359, 20.945], [1.602, 5.824, 22.896], [8.502, 3.888, 19.978], [3.346, 8.588, 24.658], [8.599, 3.299, 22.704], [1.729, 3.857, 20.233], [3.181, 1.825, 15.562], [9.657, 8.475, 11.662], [9.142, 0.522, 15.894], [2.818, 2.026, 17.375], [0.866, 1.762, 16.719], [5.378, 0.322, 19.211], [5.576, 5.673, 18.479], [5.711, 8.496, 18.471], [9.405, 2.993, 18.187], [0.133, 7.324, 18.478], [8.002, 6.952, 14.215], [2.541, 6.468, 14.393], [8.597, 5.641, 15.411], [2.137, 3.471, 18.192], [1.332, 5.811, 19.432], [-0.011, 8.846, 17.139], [10.2, 5.372, 14.663], [6.749, 6.001, 16.316], [7.526, 8.106, 12.59], [4.039, 7.896, 16.348], [-0.15, 0.472, 18.813], [2.636, 0.516, 18.275], [0.142, 8.427, 14.193], [7.078, 7.02, 18.087], [1.017, 6.056, 13.063], [3.058, 6.506, 16.107], [9.762, 1.409, 17.404], [1.546, 6.622, 17.055]]}, "run_times": ["melt and quench of 2 cells with the learned potential PET-MAD, 64 runs (172 atoms): 2,809 to 6,011 s each on 4 vCPUs (AMD EPYC, Intel Xeon).", "r²SCAN relaxation, 128 runs (172 atoms): 131 to 934 s each on 16 vCPUs (AMD EPYC, Intel Xeon).", "HSE06 single point, 4 runs (172 atoms): 763 to 1,164 s each on 16 vCPUs (Intel Xeon)."]}